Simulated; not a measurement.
{"formula": "CaTiO3", "space_group": "Pm-3m", "property": "relaxed structure and ground state", "method": {"name": "revPBE+D3", "program": "dft", "in_general": "The crystal is relaxed with density functional theory in a plane-wave PAW code, using revPBE+D3, with spin. That is revPBE, a GGA functional, with the D3(BJ) correction for dispersion forces. DFT starts from a learned potential's guess (PET-MAD or PET-OMat) where that lies near the starting structure, and from the starting structure too where the guess goes far. A few collinear magnetic orders are tried wherever a moment survives, and the relaxation keeps the starting symmetry unless such an order lowers it. All this is at 0 K, for perfectly ordered crystals, without zero-point energy, spin–orbit coupling or a Hubbard U."}, "values": {"volume_Å3_per_atom": 11.47, "density_g_per_cm3": 3.94, "formation_energy_eV_per_atom": -3.078, "band_gap_eV": 1.96, "least_direct_gap_eV": 2.4, "magnetic_order": "none"}, "structure": {"cell": {"a": 3.857}, "sites": [["Ca", "1a", 0, 0, 0], ["Ti", "1b", 0.5, 0.5, 0.5], ["O", "3c", 0, 0.5, 0.5]], "relaxed_in": "revPBE+D3", "starting_structure": "a calculated one from the Materials Project", "before_relaxation": {"space_group": "Pm-3m", "cell": {"a": 3.889}, "sites": [["Ca", "1a", 0, 0, 0], ["Ti", "1b", 0.5, 0.5, 0.5], ["O", "3c", 0, 0.5, 0.5]]}}, "notes_on_the_results": {"notes": ["Relaxed CaTiO₃: space group Pm-3m, 5 atoms in the primitive cell, 11.47 Å³ per atom, 3.94 g/cm³", "Neighbours: Ca has 12 O at 2.73 Å [CaO₁₂ cuboctahedron]. Ti has 6 O at 1.93 Å [TiO₆ octahedron]. O has 2 Ti at 1.93 Å (180° apart) and 4 Ca at 2.73 Å. The shortest Ca–Ti distance is 3.34 Å, Ca–Ca 3.86 Å and Ti–Ti 3.86 Å.", "Formation energy: −3.078 eV per atom, from fcc Ca (space group Fm-3m), ω-Ti (space group P6/mmm; revPBE+D3 puts this form 19 meV per atom lower than hcp Ti) and O₂ molecules.", "Magnetism: no moments survive from a start with parallel spins.", "Band gap (revPBE+D3): 1.96 eV, indirect, from R to Γ. The least direct gap is 2.40 eV, at Γ."], "on_the_method": {"caveats": ["At room temperature the crystal is orthorhombic, so a measurement may be of that form and not of this one."]}}, "run_times": {"this_calculation": ["revPBE+D3 single point, 2 runs (5 atoms): 3 s (256 k-points, spin-polarised) and 4 s (686 k-points) on 4 vCPUs (Intel Xeon).", "revPBE+D3 relaxation (5 atoms, 256 k-points, 5 steps): 4 s on 4 vCPUs (Intel Xeon).", "revPBE+D3 single point with band energies, 2 runs (5 atoms, 256 k-points): 3 s (bands at 4 k-points) and 5 s (bands at 44 k-points) on 4 vCPUs (Intel Xeon).", "s-dftd3, D3 dispersion energies at several volumes (5 atoms): 1 s on 4 vCPUs (AMD EPYC).", "Together these used 80 vCPU-seconds."]}}